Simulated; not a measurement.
{"material": "amorphous Si₀.₉Be₀.₁O₁.₉ on 4H-SiC", "family": "amorphous insulators on GaN and silicon carbide", "design": {"channel": "4H-SiC", "host": "Si", "guest": "Be", "share": 0.1, "nitrogen": 0}, "what": "one periodic stack of amorphous Si₀.₉Be₀.₁O₁.₉ and 4H-SiC(0001), with two interfaces", "formula": "Be4C120H24O84Si154", "method": "Quenched from the melt with the learned potential PET-MAD, and partly relaxed in r²SCAN with the channel's inner planes held. The barriers use this stack's line-up, HSE06 edges for the channel, and dielectric-dependent PBE0 edges for the vibrating glass. The channel is two mirrored halves, whose backs are capped with hydrogen and face each other across a gap.", "check_against_measurements": {"summary": "Barriers for holes were compared with 18 photoemission values from three groups, mostly of simple oxides on GaN. A change of insulator within one group's values was 0.63 eV off, against 1.03 eV for predicting no change, but among the metal oxides alone it was hardly better than predicting no change. Barriers for electrons failed the same check (1.6 eV off, no better than no change), and oxynitrides, the interface's own dipole and the other properties are unchecked.", "properties": {"barrier for holes": {"bar": "missed, with an error in a change of 0.63 eV, where 0.5 was allowed and predicting no change gives 1.03", "least_change_taken_as_resolved": "0.65 eV"}}, "failed": {"barrier for electrons": "an error in a change of 1.63 eV, against a bar of 0.50 and 1.60 for predicting no change"}}, "known_limit": "Against 12 measured cases on GaN and SiC, ten of this method's conduction edges were within about 0.8 eV, as often high as low. MgO's was about 3 eV too low, and that of an oxide of Al and Ti 1.5 eV too high. So a change in the barrier for electrons between insulators was no better than predicting none.", "caveats": ["By our own rule, a cell is partly crystallised if its cations' strongest Bragg peak is over half a perfect crystal's. Glassy ones have 0.15 to 0.4 of it, and some lie between.", "The hybrid's gaps of these glasses can miss those of real films by about 2 eV either way. Silica's is 9.9 eV against a measured 8.9 (Afanas'ev and Stesmans, 2000), and MgO's barriers on GaN are 2.3 eV for holes and 0.1 for electrons, against a measured 1.2 and 2.8 (Supardan and colleagues, 2019)."], "against_photoemission": "This very pair wasn't compared. In the check's SiO₂ on 4H-SiC, the insulator's conduction edge over the channel's valence edge is 0.13 eV above one group's measured value, and the barrier for holes is 0.88 eV above one group's measured value. This design may miss by another amount.", "quench_ps": 13.8, "partly_crystallised": false, "strongest_bragg_peak_of_the_cations": 0.203, "barriers_ev": {"electrons": 3.448, "holes": 2.928}, "r2scan_gap_at_one_k_point_ev": 2.406, "largest_force_left_ev_angstrom": 0.08, "structure_from_learned_potential": {"lattice_angstrom": [[9.228, 5.328, 0.0], [-9.228, 5.328, 0.0], [0.0, 0.0, 46.476]], "sites_fractional": [["Si", 0.9979, 0.5058, 0.5919], ["Si", 0.165, 0.8434, 0.5903], ["Si", 0.001, 0.0074, 0.5888], ["Si", 0.1693, 0.3452, 0.5926], ["Si", 0.3316, 0.6732, 0.5881], ["Si", 0.33, 0.1706, 0.5895], ["Si", 0.4916, 0.5041, 0.5884], ["Si", 0.6676, 0.8301, 0.5892], ["Si", 0.4963, 0.0035, 0.5898], ["Si", 0.6626, 0.3425, 0.589], ["Si", 0.8371, 0.6738, 0.5868], ["Si", 0.818, 0.1607, 0.5941], ["C", 0.1632, 0.6731, 0.5773], ["C", 0.3324, 0.0044, 0.5759], ["C", 0.1663, 0.1764, 0.5766], ["C", 0.3279, 0.505, 0.5747], ["C", 0.5024, 0.8382, 0.5765], ["C", 0.4945, 0.3373, 0.5761], ["C", 0.6642, 0.665, 0.575], ["C", 0.8306, 0.0033, 0.5775], ["C", 0.6633, 0.1721, 0.5773], ["C", 0.8342, 0.504, 0.5759], ["C", 0.0016, 0.8416, 0.5746], ["C", 0.9936, 0.3326, 0.5806], ["Si", 0.1655, 0.6678, 0.5359], ["Si", 0.3331, 0.0006, 0.5355], ["Si", 0.1669, 0.1692, 0.5358], ["Si", 0.3319, 0.5, 0.535], ["Si", 0.5007, 0.8342, 0.5356], ["Si", 0.4986, 0.3336, 0.5354], ["Si", 0.6659, 0.6661, 0.5348], ["Si", 0.8329, 0.0012, 0.536], ["Si", 0.6665, 0.1676, 0.5361], ["Si", 0.834, 0.5004, 0.5354], ["Si", 0.0009, 0.8351, 0.5348], ["Si", 0.9984, 0.3324, 0.5372], ["C", 0.1667, 0.5, 0.522], ["C", 0.3333, 0.8333, 0.522], ["C", 0.1667, 1.0, 0.522], ["C", 0.3333, 0.3333, 0.522], ["C", 0.5, 0.6667, 0.522], ["C", 0.5, 0.1667, 0.522], ["C", 0.6667, 0.5, 0.522], ["C", 0.8333, 0.8333, 0.522], ["C", 0.6667, 1.0, 0.522], ["C", 0.8333, 0.3333, 0.522], ["C", 0.0, 0.6667, 0.522], ["C", 0.0, 0.1667, 0.522], ["Si", 0.1667, 0.5, 0.4813], ["Si", 0.3333, 0.8333, 0.4813], ["Si", 0.1667, 1.0, 0.4813], ["Si", 0.3333, 0.3333, 0.4813], ["Si", 0.5, 0.6667, 0.4813], ["Si", 0.5, 0.1667, 0.4813], ["Si", 0.6667, 0.5, 0.4813], ["Si", 0.8333, 0.8333, 0.4813], ["Si", 0.6667, 1.0, 0.4813], ["Si", 0.8333, 0.3333, 0.4813], ["Si", 0.0, 0.6667, 0.4813], ["Si", 0.0, 0.1667, 0.4813], ["C", 0.1667, 0.6667, 0.4677], ["C", 0.3333, 0.0, 0.4677], ["C", 0.1667, 0.1667, 0.4677], ["C", 0.3333, 0.5, 0.4677], ["C", 0.5, 0.8333, 0.4677], ["C", 0.5, 0.3333, 0.4677], ["C", 0.6667, 0.6667, 0.4677], ["C", 0.8333, 0.0, 0.4677], ["C", 0.6667, 0.1667, 0.4677], ["C", 0.8333, 0.5, 0.4677], ["C", 0.0, 0.8333, 0.4677], ["C", 0.0, 0.3333, 0.4677], ["Si", 0.1667, 0.6667, 0.4271], ["Si", 0.3333, 0.0, 0.4271], ["Si", 0.1667, 0.1667, 0.4271], ["Si", 0.3333, 0.5, 0.4271], ["Si", 0.5, 0.8333, 0.4271], ["Si", 0.5, 0.3333, 0.4271], ["Si", 0.6667, 0.6667, 0.4271], ["Si", 0.8333, 0.0, 0.4271], ["Si", 0.6667, 0.1667, 0.4271], ["Si", 0.8333, 0.5, 0.4271], ["Si", 0.0, 0.8333, 0.4271], ["Si", 0.0, 0.3333, 0.4271], ["C", 1.0, 0.5, 0.4137], ["C", 0.1667, 0.8333, 0.4137], ["C", 0.0, 0.0, 0.4137], ["C", 0.1667, 0.3333, 0.4137], ["C", 0.3333, 0.6667, 0.4137], ["C", 0.3333, 0.1667, 0.4137], ["C", 0.5, 0.5, 0.4137], ["C", 0.6667, 0.8333, 0.4137], ["C", 0.5, 1.0, 0.4137], ["C", 0.6667, 0.3333, 0.4137], ["C", 0.8333, 0.6667, 0.4137], ["C", 0.8333, 0.1667, 0.4137], ["Si", 1.0, 0.5, 0.3729], ["Si", 0.1667, 0.8333, 0.3729], ["Si", 0.0, 0.0, 0.3729], ["Si", 0.1667, 0.3333, 0.3729], ["Si", 0.3333, 0.6667, 0.3729], ["Si", 0.3333, 0.1667, 0.3729], ["Si", 0.5, 0.5, 0.3729], ["Si", 0.6667, 0.8333, 0.3729], ["Si", 0.5, 1.0, 0.3729], ["Si", 0.6667, 0.3333, 0.3729], ["Si", 0.8333, 0.6667, 0.3729], ["Si", 0.8333, 0.1667, 0.3729], ["C", 0.1667, 0.6667, 0.3594], ["C", 0.3333, 0.0, 0.3594], ["C", 0.1667, 0.1667, 0.3594], ["C", 0.3333, 0.5, 0.3594], ["C", 0.5, 0.8333, 0.3594], ["C", 0.5, 0.3333, 0.3594], ["C", 0.6667, 0.6667, 0.3594], ["C", 0.8333, 0.0, 0.3594], ["C", 0.6667, 0.1667, 0.3594], ["C", 0.8333, 0.5, 0.3594], ["C", 0.0, 0.8333, 0.3594], ["C", 0.0, 0.3333, 0.3594], ["H", 0.1667, 0.6667, 0.3363], ["H", 0.3333, 0.0, 0.3363], ["H", 0.1667, 0.1667, 0.3363], ["H", 0.3333, 0.5, 0.3363], ["H", 0.5, 0.8333, 0.3363], ["H", 0.5, 0.3333, 0.3363], ["H", 0.6667, 0.6667, 0.3363], ["H", 0.8333, 0.0, 0.3363], ["H", 0.6667, 0.1667, 0.3363], ["H", 0.8333, 0.5, 0.3363], ["H", 0.0, 0.8333, 0.3363], ["H", 0.0, 0.3333, 0.3363], ["Si", 0.0033, 0.5044, 0.9985], ["Si", 0.1703, 0.8366, 0.0004], ["Si", 0.006, 0.0027, 0.0022], ["Si", 0.1648, 0.3325, 0.9989], ["Si", 0.3406, 0.6706, 0.9996], ["Si", 0.3363, 0.1675, 0.0018], ["Si", 0.4988, 0.4977, 0.0002], ["Si", 0.6732, 0.8309, 0.9985], ["Si", 0.5065, 0.0024, 0.002], ["Si", 0.6705, 0.3321, 0.0003], ["Si", 0.8357, 0.6686, 0.0004], ["Si", 0.8373, 0.1699, 0.0019], ["C", 0.1711, 0.6698, 0.0123], ["C", 0.3371, 0.0004, 0.0142], ["C", 0.1706, 0.1702, 0.0146], ["C", 0.3328, 0.4997, 0.0128], ["C", 0.5077, 0.8349, 0.0131], ["C", 0.5036, 0.3335, 0.0132], ["C", 0.6671, 0.665, 0.0135], ["C", 0.8366, 0.0004, 0.0128], ["C", 0.671, 0.1688, 0.0154], ["C", 0.8357, 0.5015, 0.0127], ["C", 0.0029, 0.8338, 0.0143], ["C", 0.0024, 0.3375, 0.0134], ["Si", 0.1673, 0.6671, 0.0537], ["Si", 0.3337, 0.9998, 0.0547], ["Si", 0.1673, 0.1677, 0.0547], ["Si", 0.3329, 0.4999, 0.0538], ["Si", 0.5017, 0.8333, 0.0541], ["Si", 0.5008, 0.3335, 0.0543], ["Si", 0.6664, 0.6664, 0.0541], ["Si", 0.8333, 0.9996, 0.0542], ["Si", 0.6675, 0.1673, 0.0551], ["Si", 0.8338, 0.5001, 0.0539], ["Si", 0.0005, 0.8331, 0.0546], ["Si", 0.0006, 0.3346, 0.0541], ["C", 0.1667, 0.5, 0.0676], ["C", 0.3333, 0.8333, 0.0676], ["C", 0.1667, 1.0, 0.0676], ["C", 0.3333, 0.3333, 0.0676], ["C", 0.5, 0.6667, 0.0676], ["C", 0.5, 0.1667, 0.0676], ["C", 0.6667, 0.5, 0.0676], ["C", 0.8333, 0.8333, 0.0676], ["C", 0.6667, 1.0, 0.0676], ["C", 0.8333, 0.3333, 0.0676], ["C", 0.0, 0.6667, 0.0676], ["C", 0.0, 0.1667, 0.0676], ["Si", 0.1667, 0.5, 0.1084], ["Si", 0.3333, 0.8333, 0.1084], ["Si", 0.1667, 1.0, 0.1084], ["Si", 0.3333, 0.3333, 0.1084], ["Si", 0.5, 0.6667, 0.1084], ["Si", 0.5, 0.1667, 0.1084], ["Si", 0.6667, 0.5, 0.1084], ["Si", 0.8333, 0.8333, 0.1084], ["Si", 0.6667, 1.0, 0.1084], ["Si", 0.8333, 0.3333, 0.1084], ["Si", 0.0, 0.6667, 0.1084], ["Si", 0.0, 0.1667, 0.1084], ["C", 0.1667, 0.6667, 0.1219], ["C", 0.3333, 0.0, 0.1219], ["C", 0.1667, 0.1667, 0.1219], ["C", 0.3333, 0.5, 0.1219], ["C", 0.5, 0.8333, 0.1219], ["C", 0.5, 0.3333, 0.1219], ["C", 0.6667, 0.6667, 0.1219], ["C", 0.8333, 0.0, 0.1219], ["C", 0.6667, 0.1667, 0.1219], ["C", 0.8333, 0.5, 0.1219], ["C", 0.0, 0.8333, 0.1219], ["C", 0.0, 0.3333, 0.1219], ["Si", 0.1667, 0.6667, 0.1625], ["Si", 0.3333, 0.0, 0.1625], ["Si", 0.1667, 0.1667, 0.1625], ["Si", 0.3333, 0.5, 0.1625], ["Si", 0.5, 0.8333, 0.1625], ["Si", 0.5, 0.3333, 0.1625], ["Si", 0.6667, 0.6667, 0.1625], ["Si", 0.8333, 0.0, 0.1625], ["Si", 0.6667, 0.1667, 0.1625], ["Si", 0.8333, 0.5, 0.1625], ["Si", 0.0, 0.8333, 0.1625], ["Si", 0.0, 0.3333, 0.1625], ["C", 1.0, 0.5, 0.176], ["C", 0.1667, 0.8333, 0.176], ["C", 0.0, 0.0, 0.176], ["C", 0.1667, 0.3333, 0.176], ["C", 0.3333, 0.6667, 0.176], ["C", 0.3333, 0.1667, 0.176], ["C", 0.5, 0.5, 0.176], ["C", 0.6667, 0.8333, 0.176], ["C", 0.5, 1.0, 0.176], ["C", 0.6667, 0.3333, 0.176], ["C", 0.8333, 0.6667, 0.176], ["C", 0.8333, 0.1667, 0.176], ["Si", 1.0, 0.5, 0.2167], ["Si", 0.1667, 0.8333, 0.2167], ["Si", 0.0, 0.0, 0.2167], ["Si", 0.1667, 0.3333, 0.2167], ["Si", 0.3333, 0.6667, 0.2167], ["Si", 0.3333, 0.1667, 0.2167], ["Si", 0.5, 0.5, 0.2167], ["Si", 0.6667, 0.8333, 0.2167], ["Si", 0.5, 1.0, 0.2167], ["Si", 0.6667, 0.3333, 0.2167], ["Si", 0.8333, 0.6667, 0.2167], ["Si", 0.8333, 0.1667, 0.2167], ["C", 0.1667, 0.6667, 0.2303], ["C", 0.3333, 0.0, 0.2303], ["C", 0.1667, 0.1667, 0.2303], ["C", 0.3333, 0.5, 0.2303], ["C", 0.5, 0.8333, 0.2303], ["C", 0.5, 0.3333, 0.2303], ["C", 0.6667, 0.6667, 0.2303], ["C", 0.8333, 0.0, 0.2303], ["C", 0.6667, 0.1667, 0.2303], ["C", 0.8333, 0.5, 0.2303], ["C", 0.0, 0.8333, 0.2303], ["C", 0.0, 0.3333, 0.2303], ["H", 0.1667, 0.6667, 0.2533], ["H", 0.3333, 0.0, 0.2533], ["H", 0.1667, 0.1667, 0.2533], ["H", 0.3333, 0.5, 0.2533], ["H", 0.5, 0.8333, 0.2533], ["H", 0.5, 0.3333, 0.2533], ["H", 0.6667, 0.6667, 0.2533], ["H", 0.8333, 0.0, 0.2533], ["H", 0.6667, 0.1667, 0.2533], ["H", 0.8333, 0.5, 0.2533], ["H", 0.0, 0.8333, 0.2533], ["H", 0.0, 0.3333, 0.2533], ["O", 0.3911, 0.5617, 0.92], ["O", 0.7997, 0.446, 0.6683], ["O", 0.8866, 0.6532, 0.7788], ["Si", 0.5275, 0.9161, 0.7472], ["Be", 0.5263, 0.1077, 0.8232], ["Si", 0.9958, 0.0067, 0.9046], ["O", 0.1167, 0.8764, 0.7184], ["O", 0.3891, 0.8552, 0.7683], ["Si", 0.8349, 0.9657, 0.7519], ["O", 0.5856, 0.8922, 0.6661], ["O", 0.153, 0.4243, 0.8226], ["O", 0.4169, 0.0705, 0.9047], ["Si", 0.7903, 0.7842, 0.7011], ["Si", 0.2865, 0.8517, 0.7952], ["O", 0.9364, 0.5733, 0.9091], ["O", 0.3632, 0.689, 0.9653], ["O", 0.3658, 0.0899, 0.7056], ["Si", 0.826, 0.491, 0.7911], ["O", 0.0379, 0.1361, 0.8215], ["O", 0.3178, 0.148, 0.9664], ["O", 0.8637, 0.1985, 0.8692], ["O", 0.5842, 0.9987, 0.8709], ["O", 0.6612, 0.5843, 0.658], ["O", 0.6518, 0.6104, 0.9229], ["Si", 0.5069, 0.7585, 0.689], ["O", 0.8577, 0.3139, 0.7255], ["O", 0.4256, 0.3256, 0.9191], ["Be", 0.9318, 0.2404, 0.8974], ["Si", 0.94, 0.9837, 0.8379], ["Si", 0.9705, 0.5257, 0.6608], ["O", 0.653, 0.363, 0.6231], ["O", 0.0191, 0.0119, 0.6239], ["O", 0.0408, 0.6888, 0.6743], ["Si", 0.7666, 0.7429, 0.9426], ["O", 0.143, 0.3168, 0.9646], ["O", 0.8257, 0.1727, 0.9661], ["Si", 0.3449, 0.539, 0.6392], ["Si", 0.0169, 0.4341, 0.7151], ["Si", 0.3444, 0.1705, 0.9034], ["O", 0.1484, 0.8703, 0.7846], ["O", 0.6724, 0.3067, 0.965], ["O", 0.0275, 0.0047, 0.9669], ["Si", 0.4002, 0.2945, 0.8466], ["O", 0.9515, 0.8521, 0.823], ["Be", 0.0284, 0.2647, 0.9411], ["O", 0.047, 0.5582, 0.8558], ["O", 0.2951, 0.192, 0.8722], ["O", 0.0433, 0.5932, 0.7258], ["O", 0.8385, 0.6814, 0.9654], ["O", 0.4624, 0.848, 0.9172], ["O", 0.9325, 0.1402, 0.7533], ["O", 0.7702, 0.1242, 0.6293], ["O", 0.8558, 0.9312, 0.7191], ["Si", 0.1625, 0.0169, 0.6384], ["O", 0.1984, 0.3855, 0.6281], ["O", 0.1631, 0.149, 0.7256], ["O", 0.1719, 0.0491, 0.9191], ["Si", 0.9795, 0.8197, 0.7895], ["O", 0.8859, 0.8594, 0.9206], ["O", 0.154, 0.0366, 0.6723], ["O", 0.7232, 0.4875, 0.817], ["O", 0.683, 0.8084, 0.6238], ["Si", 0.7042, 0.2666, 0.7405], ["Si", 0.0279, 0.5294, 0.9285], ["O", 0.4684, 0.5125, 0.6232], ["Si", 0.0944, 0.5407, 0.8243], ["Si", 0.6176, 0.0389, 0.6492], ["Si", 0.5192, 0.2058, 0.6922], ["Si", 0.6537, 0.4307, 0.6544], ["O", 0.614, 0.3068, 0.7184], ["O", 0.6637, 0.898, 0.7591], ["O", 0.3085, 0.1549, 0.6246], ["O", 0.0008, 0.9912, 0.8711], ["O", 0.8489, 0.8429, 0.6687], ["O", 0.5316, 0.449, 0.8583], ["Si", 0.1718, 0.009, 0.9544], ["Si", 0.5292, 0.0056, 0.9022], ["O", 0.3858, 0.6074, 0.6718], ["O", 0.9925, 0.3627, 0.9211], ["O", 0.3822, 0.9839, 0.816], ["O", 0.3332, 0.6684, 0.6231], ["O", 0.5311, 0.023, 0.9671], ["O", 0.681, 0.1365, 0.8234], ["Si", 0.1961, 0.041, 0.7061], ["O", 0.1723, 0.864, 0.9647], ["O", 0.1842, 0.2934, 0.7749], ["O", 0.1961, 0.6419, 0.9218], ["O", 0.6929, 0.8181, 0.9631], ["O", 0.8495, 0.6794, 0.7124], ["O", 0.1647, 0.8738, 0.6253], ["O", 0.4633, 0.8248, 0.7167], ["O", 0.4879, 0.4834, 0.9656], ["Si", 0.675, 0.1625, 0.9535], ["O", 0.8552, 0.6938, 0.6215], ["O", 0.6053, 0.0921, 0.7445], ["O", 0.5062, 0.3168, 0.6704], ["O", 0.671, 0.1297, 0.92], ["O", 0.0044, 0.5182, 0.9639], ["Si", 0.4861, 0.491, 0.9307], ["O", 0.6165, 0.7105, 0.7026], ["Si", 0.357, 0.6878, 0.9303], ["Si", 0.1026, 0.2388, 0.7444], ["Si", 0.7622, 0.7383, 0.6424], ["O", 0.7779, 0.9584, 0.841], ["O", 0.7273, 0.3601, 0.7693], ["Si", 0.015, 0.7102, 0.7083], ["O", 0.4925, 0.9996, 0.6249], ["O", 0.9163, 0.9058, 0.7719], ["O", 0.7641, 0.4187, 0.8706], ["O", 0.5187, 0.2407, 0.8387], ["O", 0.0337, 0.4424, 0.6801], ["O", 0.0002, 0.5192, 0.6269], ["O", 0.126, 0.3824, 0.7274], ["Be", 0.924, 0.5255, 0.8768], ["Si", 0.1636, 0.2911, 0.8093], ["O", 0.2192, 0.6945, 0.8109], ["Si", 0.6585, 0.412, 0.8471], ["Si", 0.7322, 0.0804, 0.85], ["O", 0.6013, 0.1352, 0.6743], ["O", 0.3141, 0.3046, 0.8205], ["O", 0.9861, 0.144, 0.9159], ["O", 0.9572, 0.4707, 0.8019]]}, "structure_after_r2scan": {"lattice_angstrom": [[9.228, 5.328, 0.0], [-9.228, 5.328, 0.0], [0.0, 0.0, 46.476]], "sites_fractional": [["Si", 0.9966, 0.5015, 0.5914], ["Si", 0.1639, 0.8392, 0.5899], ["Si", 0.0, 0.0038, 0.5887], ["Si", 0.1682, 0.3414, 0.592], ["Si", 0.3313, 0.67, 0.588], ["Si", 0.3289, 0.1667, 0.5894], ["Si", 0.4912, 0.5008, 0.588], ["Si", 0.6677, 0.8267, 0.5892], ["Si", 0.4956, 0.9998, 0.5898], ["Si", 0.6615, 0.3384, 0.5888], ["Si", 0.8363, 0.67, 0.5864], ["Si", 0.8171, 0.1567, 0.5937], ["C", 0.1626, 0.6695, 0.5772], ["C", 0.332, 0.0011, 0.5758], ["C", 0.1655, 0.1731, 0.5764], ["C", 0.3276, 0.5023, 0.5744], ["C", 0.502, 0.8352, 0.5765], ["C", 0.4937, 0.334, 0.576], ["C", 0.6637, 0.662, 0.5747], ["C", 0.8301, 0.0002, 0.5773], ["C", 0.6624, 0.1689, 0.5771], ["C", 0.8331, 0.5004, 0.5757], ["C", 0.0005, 0.8382, 0.5744], ["C", 0.9926, 0.3292, 0.5803], ["Si", 0.1654, 0.6672, 0.536], ["Si", 0.3331, 0.0001, 0.5355], ["Si", 0.1667, 0.1687, 0.5358], ["Si", 0.3318, 0.4997, 0.5349], ["Si", 0.5008, 0.8337, 0.5357], ["Si", 0.4983, 0.333, 0.5354], ["Si", 0.6657, 0.6656, 0.5348], ["Si", 0.8329, 0.0006, 0.536], ["Si", 0.6664, 0.1671, 0.5361], ["Si", 0.8337, 0.4997, 0.5353], ["Si", 0.0008, 0.8346, 0.5348], ["Si", 0.9982, 0.3317, 0.5371], ["C", 0.1667, 0.5, 0.522], ["C", 0.3333, 0.8333, 0.522], ["C", 0.1667, 1.0, 0.522], ["C", 0.3333, 0.3333, 0.522], ["C", 0.5, 0.6667, 0.522], ["C", 0.5, 0.1667, 0.522], ["C", 0.6667, 0.5, 0.522], ["C", 0.8333, 0.8333, 0.522], ["C", 0.6667, 1.0, 0.522], ["C", 0.8333, 0.3333, 0.522], ["C", 0.0, 0.6667, 0.522], ["C", 0.0, 0.1667, 0.522], ["Si", 0.1667, 0.5, 0.4813], ["Si", 0.3333, 0.8333, 0.4813], ["Si", 0.1667, 1.0, 0.4813], ["Si", 0.3333, 0.3333, 0.4813], ["Si", 0.5, 0.6667, 0.4813], ["Si", 0.5, 0.1667, 0.4813], ["Si", 0.6667, 0.5, 0.4813], ["Si", 0.8333, 0.8333, 0.4813], ["Si", 0.6667, 1.0, 0.4813], ["Si", 0.8333, 0.3333, 0.4813], ["Si", 0.0, 0.6667, 0.4813], ["Si", 0.0, 0.1667, 0.4813], ["C", 0.1667, 0.6667, 0.4677], ["C", 0.3333, 0.0, 0.4677], ["C", 0.1667, 0.1667, 0.4677], ["C", 0.3333, 0.5, 0.4677], ["C", 0.5, 0.8333, 0.4677], ["C", 0.5, 0.3333, 0.4677], ["C", 0.6667, 0.6667, 0.4677], ["C", 0.8333, 0.0, 0.4677], ["C", 0.6667, 0.1667, 0.4677], ["C", 0.8333, 0.5, 0.4677], ["C", 0.0, 0.8333, 0.4677], ["C", 0.0, 0.3333, 0.4677], ["Si", 0.1667, 0.6667, 0.4271], ["Si", 0.3333, 0.0, 0.4271], ["Si", 0.1667, 0.1667, 0.4271], ["Si", 0.3333, 0.5, 0.4271], ["Si", 0.5, 0.8333, 0.4271], ["Si", 0.5, 0.3333, 0.4271], ["Si", 0.6667, 0.6667, 0.4271], ["Si", 0.8333, 0.0, 0.4271], ["Si", 0.6667, 0.1667, 0.4271], ["Si", 0.8333, 0.5, 0.4271], ["Si", 0.0, 0.8333, 0.4271], ["Si", 0.0, 0.3333, 0.4271], ["C", 1.0, 0.5, 0.4137], ["C", 0.1667, 0.8333, 0.4137], ["C", 0.0, 0.0, 0.4137], ["C", 0.1667, 0.3333, 0.4137], ["C", 0.3333, 0.6667, 0.4137], ["C", 0.3333, 0.1667, 0.4137], ["C", 0.5, 0.5, 0.4137], ["C", 0.6667, 0.8333, 0.4137], ["C", 0.5, 1.0, 0.4137], ["C", 0.6667, 0.3333, 0.4137], ["C", 0.8333, 0.6667, 0.4137], ["C", 0.8333, 0.1667, 0.4137], ["Si", 1.0, 0.5, 0.3729], ["Si", 0.1667, 0.8333, 0.3729], ["Si", 0.0, 0.0, 0.3729], ["Si", 0.1667, 0.3333, 0.3729], ["Si", 0.3333, 0.6667, 0.3729], ["Si", 0.3333, 0.1667, 0.3729], ["Si", 0.5, 0.5, 0.3729], ["Si", 0.6667, 0.8333, 0.3729], ["Si", 0.5, 1.0, 0.3729], ["Si", 0.6667, 0.3333, 0.3729], ["Si", 0.8333, 0.6667, 0.3729], ["Si", 0.8333, 0.1667, 0.3729], ["C", 0.1667, 0.6667, 0.3594], ["C", 0.3333, 0.0, 0.3594], ["C", 0.1667, 0.1667, 0.3594], ["C", 0.3333, 0.5, 0.3594], ["C", 0.5, 0.8333, 0.3594], ["C", 0.5, 0.3333, 0.3594], ["C", 0.6667, 0.6667, 0.3594], ["C", 0.8333, 0.0, 0.3594], ["C", 0.6667, 0.1667, 0.3594], ["C", 0.8333, 0.5, 0.3594], ["C", 0.0, 0.8333, 0.3594], ["C", 0.0, 0.3333, 0.3594], ["H", 0.1667, 0.6667, 0.3363], ["H", 0.3333, 0.0, 0.3363], ["H", 0.1667, 0.1667, 0.3363], ["H", 0.3333, 0.5, 0.3363], ["H", 0.5, 0.8333, 0.3363], ["H", 0.5, 0.3333, 0.3363], ["H", 0.6667, 0.6667, 0.3363], ["H", 0.8333, 0.0, 0.3363], ["H", 0.6667, 0.1667, 0.3363], ["H", 0.8333, 0.5, 0.3363], ["H", 0.0, 0.8333, 0.3363], ["H", 0.0, 0.3333, 0.3363], ["Si", 0.0022, 0.5012, 0.9982], ["Si", 0.169, 0.8335, 0.0004], ["Si", 0.0052, 0.0003, 0.0019], ["Si", 0.1645, 0.33, 0.9988], ["Si", 0.3394, 0.6677, 0.9994], ["Si", 0.3356, 0.1649, 0.0016], ["Si", 0.4978, 0.4946, 1.0], ["Si", 0.6722, 0.8283, 0.9983], ["Si", 0.5048, 0.9998, 0.0018], ["Si", 0.6696, 0.3294, 1.0], ["Si", 0.8348, 0.666, 0.0002], ["Si", 0.8359, 0.1667, 0.0016], ["C", 0.1701, 0.6669, 0.0121], ["C", 0.3362, 0.998, 0.0142], ["C", 0.17, 0.1678, 0.0144], ["C", 0.3327, 0.4977, 0.0127], ["C", 0.5064, 0.8326, 0.0129], ["C", 0.503, 0.331, 0.0131], ["C", 0.6661, 0.6623, 0.0133], ["C", 0.8359, 0.998, 0.0127], ["C", 0.6698, 0.1661, 0.0153], ["C", 0.8351, 0.4991, 0.0124], ["C", 0.0016, 0.8313, 0.0142], ["C", 0.0015, 0.3348, 0.0132], ["Si", 0.1671, 0.6666, 0.0536], ["Si", 0.3336, 0.9994, 0.0545], ["Si", 0.1673, 0.1674, 0.0545], ["Si", 0.3327, 0.4994, 0.0537], ["Si", 0.5017, 0.833, 0.0539], ["Si", 0.5006, 0.3329, 0.0541], ["Si", 0.6661, 0.6659, 0.054], ["Si", 0.8333, 0.9992, 0.054], ["Si", 0.6673, 0.167, 0.0549], ["Si", 0.8335, 0.4996, 0.0537], ["Si", 0.0002, 0.8327, 0.0545], ["Si", 0.0004, 0.3342, 0.0539], ["C", 0.1667, 0.5, 0.0676], ["C", 0.3333, 0.8333, 0.0676], ["C", 0.1667, 1.0, 0.0676], ["C", 0.3333, 0.3333, 0.0676], ["C", 0.5, 0.6667, 0.0676], ["C", 0.5, 0.1667, 0.0676], ["C", 0.6667, 0.5, 0.0676], ["C", 0.8333, 0.8333, 0.0676], ["C", 0.6667, 1.0, 0.0676], ["C", 0.8333, 0.3333, 0.0676], ["C", 0.0, 0.6667, 0.0676], ["C", 0.0, 0.1667, 0.0676], ["Si", 0.1667, 0.5, 0.1084], ["Si", 0.3333, 0.8333, 0.1084], ["Si", 0.1667, 1.0, 0.1084], ["Si", 0.3333, 0.3333, 0.1084], ["Si", 0.5, 0.6667, 0.1084], ["Si", 0.5, 0.1667, 0.1084], ["Si", 0.6667, 0.5, 0.1084], ["Si", 0.8333, 0.8333, 0.1084], ["Si", 0.6667, 1.0, 0.1084], ["Si", 0.8333, 0.3333, 0.1084], ["Si", 0.0, 0.6667, 0.1084], ["Si", 0.0, 0.1667, 0.1084], ["C", 0.1667, 0.6667, 0.1219], ["C", 0.3333, 0.0, 0.1219], ["C", 0.1667, 0.1667, 0.1219], ["C", 0.3333, 0.5, 0.1219], ["C", 0.5, 0.8333, 0.1219], ["C", 0.5, 0.3333, 0.1219], ["C", 0.6667, 0.6667, 0.1219], ["C", 0.8333, 0.0, 0.1219], ["C", 0.6667, 0.1667, 0.1219], ["C", 0.8333, 0.5, 0.1219], ["C", 0.0, 0.8333, 0.1219], ["C", 0.0, 0.3333, 0.1219], ["Si", 0.1667, 0.6667, 0.1625], ["Si", 0.3333, 0.0, 0.1625], ["Si", 0.1667, 0.1667, 0.1625], ["Si", 0.3333, 0.5, 0.1625], ["Si", 0.5, 0.8333, 0.1625], ["Si", 0.5, 0.3333, 0.1625], ["Si", 0.6667, 0.6667, 0.1625], ["Si", 0.8333, 0.0, 0.1625], ["Si", 0.6667, 0.1667, 0.1625], ["Si", 0.8333, 0.5, 0.1625], ["Si", 0.0, 0.8333, 0.1625], ["Si", 0.0, 0.3333, 0.1625], ["C", 1.0, 0.5, 0.176], ["C", 0.1667, 0.8333, 0.176], ["C", 0.0, 0.0, 0.176], ["C", 0.1667, 0.3333, 0.176], ["C", 0.3333, 0.6667, 0.176], ["C", 0.3333, 0.1667, 0.176], ["C", 0.5, 0.5, 0.176], ["C", 0.6667, 0.8333, 0.176], ["C", 0.5, 1.0, 0.176], ["C", 0.6667, 0.3333, 0.176], ["C", 0.8333, 0.6667, 0.176], ["C", 0.8333, 0.1667, 0.176], ["Si", 1.0, 0.5, 0.2167], ["Si", 0.1667, 0.8333, 0.2167], ["Si", 0.0, 0.0, 0.2167], ["Si", 0.1667, 0.3333, 0.2167], ["Si", 0.3333, 0.6667, 0.2167], ["Si", 0.3333, 0.1667, 0.2167], ["Si", 0.5, 0.5, 0.2167], ["Si", 0.6667, 0.8333, 0.2167], ["Si", 0.5, 1.0, 0.2167], ["Si", 0.6667, 0.3333, 0.2167], ["Si", 0.8333, 0.6667, 0.2167], ["Si", 0.8333, 0.1667, 0.2167], ["C", 0.1667, 0.6667, 0.2303], ["C", 0.3333, 0.0, 0.2303], ["C", 0.1667, 0.1667, 0.2303], ["C", 0.3333, 0.5, 0.2303], ["C", 0.5, 0.8333, 0.2303], ["C", 0.5, 0.3333, 0.2303], ["C", 0.6667, 0.6667, 0.2303], ["C", 0.8333, 0.0, 0.2303], ["C", 0.6667, 0.1667, 0.2303], ["C", 0.8333, 0.5, 0.2303], ["C", 0.0, 0.8333, 0.2303], ["C", 0.0, 0.3333, 0.2303], ["H", 0.1667, 0.6667, 0.2533], ["H", 0.3333, 0.0, 0.2533], ["H", 0.1667, 0.1667, 0.2533], ["H", 0.3333, 0.5, 0.2533], ["H", 0.5, 0.8333, 0.2533], ["H", 0.5, 0.3333, 0.2533], ["H", 0.6667, 0.6667, 0.2533], ["H", 0.8333, 0.0, 0.2533], ["H", 0.6667, 0.1667, 0.2533], ["H", 0.8333, 0.5, 0.2533], ["H", 0.0, 0.8333, 0.2533], ["H", 0.0, 0.3333, 0.2533], ["O", 0.3859, 0.5513, 0.9199], ["O", 0.7982, 0.4343, 0.6682], ["O", 0.8905, 0.6377, 0.7788], ["Si", 0.5272, 0.8996, 0.7473], ["Be", 0.5267, 0.0884, 0.8235], ["Si", 0.9989, 0.9987, 0.9042], ["O", 0.1155, 0.8604, 0.7178], ["O", 0.3884, 0.8379, 0.7682], ["Si", 0.8343, 0.9482, 0.752], ["O", 0.5838, 0.8807, 0.6656], ["O", 0.1535, 0.4065, 0.8225], ["O", 0.4182, 0.0617, 0.9041], ["Si", 0.7886, 0.769, 0.7007], ["Si", 0.2869, 0.8339, 0.7954], ["O", 0.9323, 0.5598, 0.9082], ["O", 0.3602, 0.6823, 0.965], ["O", 0.3643, 0.0747, 0.7049], ["Si", 0.8288, 0.475, 0.7908], ["O", 0.0376, 0.1184, 0.8207], ["O", 0.3172, 0.1436, 0.9661], ["O", 0.8655, 0.1829, 0.8691], ["O", 0.5865, 0.986, 0.8712], ["O", 0.6595, 0.5734, 0.6573], ["O", 0.6492, 0.6063, 0.9227], ["Si", 0.5057, 0.7474, 0.6887], ["O", 0.8534, 0.2923, 0.7238], ["O", 0.4256, 0.319, 0.9185], ["Be", 0.9353, 0.2316, 0.897], ["Si", 0.9411, 0.968, 0.8378], ["Si", 0.9685, 0.5121, 0.6604], ["O", 0.6512, 0.3546, 0.623], ["O", 0.0184, 0.0067, 0.6237], ["O", 0.0408, 0.6749, 0.674], ["Si", 0.7645, 0.7387, 0.9426], ["O", 0.1458, 0.3142, 0.9644], ["O", 0.821, 0.1658, 0.9661], ["Si", 0.3426, 0.5319, 0.6389], ["Si", 0.013, 0.4154, 0.7141], ["Si", 0.3467, 0.1622, 0.9032], ["O", 0.1506, 0.8557, 0.7847], ["O", 0.671, 0.3028, 0.9646], ["O", 0.0282, 0.0025, 0.9665], ["Si", 0.4009, 0.2788, 0.846], ["O", 0.9528, 0.8362, 0.823], ["Be", 0.0405, 0.2639, 0.9398], ["O", 0.0474, 0.5402, 0.8559], ["O", 0.2959, 0.1799, 0.872], ["O", 0.0383, 0.574, 0.7251], ["O", 0.8373, 0.6776, 0.9651], ["O", 0.462, 0.8388, 0.9172], ["O", 0.9309, 0.1227, 0.7532], ["O", 0.7683, 0.1156, 0.6287], ["O", 0.8557, 0.9146, 0.7192], ["Si", 0.1607, 0.0096, 0.6381], ["O", 0.1969, 0.3802, 0.6274], ["O", 0.1614, 0.1331, 0.7252], ["O", 0.1735, 0.0397, 0.9188], ["Si", 0.9813, 0.8041, 0.7896], ["O", 0.8845, 0.8543, 0.9204], ["O", 0.1517, 0.0235, 0.6721], ["O", 0.7226, 0.4692, 0.8162], ["O", 0.6856, 0.8029, 0.6235], ["Si", 0.7041, 0.249, 0.7402], ["Si", 0.0253, 0.5203, 0.9282], ["O", 0.4672, 0.508, 0.6228], ["Si", 0.095, 0.5228, 0.8244], ["Si", 0.617, 0.029, 0.6488], ["Si", 0.5186, 0.1929, 0.6921], ["Si", 0.6525, 0.42, 0.6544], ["O", 0.6117, 0.2904, 0.7188], ["O", 0.6626, 0.8793, 0.7588], ["O", 0.3058, 0.1487, 0.6245], ["O", 0.0048, 0.9795, 0.8709], ["O", 0.8486, 0.8304, 0.6686], ["O", 0.5331, 0.4333, 0.8573], ["Si", 0.1716, 0.0045, 0.9545], ["Si", 0.5307, 0.9966, 0.9022], ["O", 0.3825, 0.5974, 0.6717], ["O", 0.9936, 0.3549, 0.9205], ["O", 0.3834, 0.9638, 0.8165], ["O", 0.3334, 0.6629, 0.623], ["O", 0.5273, 0.0197, 0.9668], ["O", 0.6815, 0.1182, 0.8232], ["Si", 0.1947, 0.0254, 0.7057], ["O", 0.1704, 0.8589, 0.9646], ["O", 0.1832, 0.2779, 0.7744], ["O", 0.1934, 0.6348, 0.9213], ["O", 0.6917, 0.8147, 0.9628], ["O", 0.8469, 0.6629, 0.7117], ["O", 0.163, 0.8674, 0.6248], ["O", 0.4631, 0.8123, 0.7165], ["O", 0.4858, 0.4759, 0.9654], ["Si", 0.6728, 0.1577, 0.9534], ["O", 0.8545, 0.6866, 0.6211], ["O", 0.6053, 0.0755, 0.7448], ["O", 0.5064, 0.3052, 0.6707], ["O", 0.6704, 0.1231, 0.9199], ["O", 0.0025, 0.5116, 0.9634], ["Si", 0.4843, 0.4842, 0.9307], ["O", 0.6152, 0.6978, 0.7017], ["Si", 0.3538, 0.6793, 0.9302], ["Si", 0.1005, 0.2221, 0.744], ["Si", 0.7609, 0.7286, 0.6421], ["O", 0.7788, 0.9419, 0.8412], ["O", 0.7338, 0.3457, 0.7686], ["Si", 0.0127, 0.6938, 0.7079], ["O", 0.4916, 0.9931, 0.6249], ["O", 0.9166, 0.8885, 0.7718], ["O", 0.7641, 0.3976, 0.8695], ["O", 0.5176, 0.2226, 0.8381], ["O", 0.0306, 0.4259, 0.6792], ["O", 0.9969, 0.5093, 0.6265], ["O", 0.1223, 0.3643, 0.7266], ["Be", 0.9222, 0.5077, 0.8763], ["Si", 0.1637, 0.2739, 0.8088], ["O", 0.2187, 0.6762, 0.8108], ["Si", 0.6586, 0.3941, 0.8463], ["Si", 0.7335, 0.0646, 0.8501], ["O", 0.6025, 0.1244, 0.6744], ["O", 0.3143, 0.2865, 0.8197], ["O", 0.9973, 0.1412, 0.915], ["O", 0.9585, 0.4537, 0.8021]]}, "definitions": "The barrier for holes is the channel's valence edge less the insulator's, and that for electrons is the insulator's conduction edge less the channel's. By our own rule, the glass's valence edge passes over one filled level for every 20 anions, which in oxides usually puts it 0.2 to 0.7 eV under the highest, and with nitrogen can put it further. Its conduction edge passes over up to as many empty levels that are spread over fewer than ten atoms.", "run_times": ["r²SCAN and HSE06 on the channel's crystal (8 atoms): 8 s on 16 vCPUs (Intel Xeon).", "melt, quench and vibrations of the glass with PET-MAD, 6 runs (116 atoms): 2,391 to 2,605 s each on 4 vCPUs (AMD EPYC).", "r²SCAN relaxation of the glass in the DFT code, 6 runs (116 atoms): 122 to 390 s each on 16 vCPUs (AMD EPYC, Intel Xeon).", "levels of the glass in the DFT code, once with HSE06 and twice with dielectric-dependent PBE0, 6 runs (116 atoms): 245 to 318 s each on 16 vCPUs (AMD EPYC, Intel Xeon).", "melt and quench of the insulator on the channel with PET-MAD, 10 runs (290 atoms): 1,322 to 1,901 s each on 16 vCPUs (AMD EPYC).", "r²SCAN relaxation of the stack in the DFT code, 10 runs (386 atoms): 154 to 470 s each on 16 vCPUs (Intel Xeon)."]}